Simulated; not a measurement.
{"formula": "PuOCl2", "space_group": "Immm", "property": "effective masses", "method": {"name": "r²SCAN+rVV10 without spin–orbit coupling or phonons, as the bare bands' conductivity masses, averaged over each edge's carriers at 300 K", "program": "The DFT code and BoltzTraP2 26.3.1", "known_error": "We have no test on magnets or on bands as narrow as its electrons', whose masses depend strongly on the functional, and whose real carriers often hop as small polarons."}, "notes": ["The layers lie in the ab plane.", "A carrier's mass is the harmonic mean over directions.", "The distance to the next band is the least at one k-point, among the states within 0.1 eV of the edge.", "A density-of-states mass is that of one band with both spins which would hold as many carriers.", "The moments are held in their order, which a real crystal may have lost at 300 K. Another order, even of nearly the same energy, can halve or double a heavy mass.", "Values are capped at 50 mₑ. A heavier mass is only rough, and the interpolation's noise can make it far too light.", "In reality an actinide's 5f bands are much changed by spin–orbit coupling and by correlation, which are left out, so the figures for any edge that is made of them are only a rough guide.", "Coordinates of k are in the reciprocal axes of the conventional cell.", "The remaining notes are on the crystal's structure and ground state.", "A partly filled 5f shell has several states in r²SCAN, and a calculation can end in one that is up to 0.1 eV per atom above the lowest, with another gap and another ranking of the magnetic orders.", "r²SCAN puts the filled 5f levels of plutonium too high and the empty ones too low, so the real gap may be much wider than r²SCAN's, as it was by 1.5 to 2 eV in our tests of three dioxides.", "r²SCAN+rVV10 can choose the wrong magnetic order, or give one to a crystal that really has none."], "caution": "Some of these results are doubtful; see the notes after them.", "values": {"electron_mass_mₑ": 3.4, "electron_masses_by_direction_mₑ": {"along a": 1.2, "along b": 16, "along c": "over 50"}, "electron_mass_within_layers_mₑ": 2.3, "electron_density_of_states_mass_mₑ": 7.0, "effective_density_of_conduction_states_at_300_K_per_cm3": 4.6e+20, "conduction_bottom_at": "zone-boundary point k = (0.5, 0.5, 0)", "distance_to_the_next_conduction_band_of_its_spin_eV": 0.08, "distance_to_the_conduction_bottom_of_the_other_spin_eV": 1.35, "hole_mass_mₑ": 2.1, "hole_masses_by_direction_mₑ": {"along a": 0.81, "along c": 6.5, "along b": 33}, "hole_mass_within_layers_mₑ": 1.6, "hole_density_of_states_mass_mₑ": 2.8, "effective_density_of_valence_states_at_300_K_per_cm3": 1.2e+20, "valence_top_at": "zone-boundary point k = (0, 0, 1)", "distance_to_the_next_valence_band_of_its_spin_eV": 0.0, "distance_to_the_valence_top_of_the_other_spin_eV": 1.43}, "structure": {"cell": {"a": 4.107, "b": 4.252, "c": 10.754}, "sites": [["Pu", "2a", 0, 0, 0], ["O", "2b", 0, 0.5, 0.5], ["Cl", "4j", 0.5, 0, 0.3419]], "relaxed_in": "r²SCAN+rVV10", "starting_structure": "a calculated one from the Alexandria database"}, "ground_state": {"method": "r²SCAN+rVV10", "program": "dft", "energy_above_hull_meV_per_atom": 93, "magnetic_order": "ferromagnetic", "kind_of_order_is_decided_in_this_method": false}, "notes_on_the_results": {"notes": ["Electrons, whose edge lies at the zone-boundary point k = (0.5, 0.5, 0): 1.22 mₑ along a, 16.0 along b and 110 along c, with a harmonic mean of 3.37. Within the layers the mass runs from 1.22 mₑ along a to 16.0 along b, with a harmonic mean of 2.27. Their density-of-states mass, that of one band with both spins which would hold as many carriers as all their valleys do, is 6.98 mₑ. At the edge's own wavevector, the next band of its spin lies 0.11 eV higher. Among the states within 0.1 eV of the edge, that vertical distance falls to about 0.08 eV. The other spin's edge lies about 1.35 eV higher.", "The gap of these bands, 0.62 eV, is well under HSE06's, 2.09, so their edges may be other states than the real ones, or have other shapes.", "The remaining notes are on the crystal's structure and ground state.", "The crystal's relaxation moved far from the starting structure.", "The ground state's moments on plutonium are the spins alone, without the orbital moments that spin–orbit coupling brings. The real moments on plutonium, and their order, may be quite different, or they may vanish.", "The magnetic order is undecided, since the lowest states are too close to rank with confidence.", "The gap depends on the order: in r²SCAN+rVV10 and on the same k-points, another state, with opposed spins and no net moment, has a gap that is 0.08 eV wider."]}, "run_times": {"this_property": ["r²SCAN+rVV10 single point with band energies (4 atoms, 400 k-points, bands at 110 k-points, spin-polarised): 50 s on 4 vCPUs (Intel Xeon).", "r²SCAN+rVV10 single point with band energies, 4 runs (4 atoms, 400 k-points, spin-polarised): from 16 s (bands at 320 k-points) to 24 s (bands at 297 k-points) on 16 vCPUs (AMD EPYC), summing to 80 s.", "BoltzTraP2, band interpolation and Boltzmann transport (4 atoms, 5 bands, 621 irreducible k-points): 9 s on 4 vCPUs (Intel Xeon).", "Together these used 25 vCPU-minutes."]}}